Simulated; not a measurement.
{"series": "the step X–H → bare X + H in a nearby bond (X is the site's own atom), at the dangling bonds in a stack of Al₂O₃ on Ge(001)", "what_changes": "the site", "about": "These values are gathered from the members' own records, and the series may have further members that aren't given here. A pair of members is compared in the methods that have both. The methods disagree on it if two put it in opposite orders, each by more than any stated margin, and it's otherwise too close to tell if one is within that margin. Signs are counted likewise. A percentage is null where the mean size is within the margin. Agreement between methods doesn't show that they're right.", "quantities": [{"quantity": "the barrier from the start, in eV", "methods_and_checks": ["Plane-wave PAW DFT, with waves that fade out about a cutoff of 510 eV and end at 561, the one k-point (¼, ¼, ¼) and 0.01 eV of Gaussian smearing. A learned potential proposed each route, and r²SCAN and HSE06 each relaxed its ends and its elastic band, unless a member's note says otherwise. The other hybrids are single points on HSE06's path, and the other functionals on r²SCAN's. Each member has its own lowest route, so the partner atoms can differ, as well as what the series changes. A route has a start and an end. Each is this route's own local minimum, with the reactants or the products side by side, and their lowest form can lie well under it. Against 10 measured activation energies of H₂'s reaction with dangling bonds and of the H's loss, with zero-point terms, HSE06 was 0.35 eV off on average (16% of their size). That missed our marks, but beat predicting no change between like cases. The others' mean misses were: HISS 0.36 eV (17%), r²SCAN 0.39 eV (18%). At the Si and Ge of a channel, its barriers counted from H₂ in the gas were on average 0.33 eV too low (21%), and its energies to free an H atom 0.48 eV too high (18%). Some of the measured barriers count from H₂ dissolved in the oxide, which could move that first error by 0.1 eV (6%) either way. Those are all in Si, SiGe, SiC or SiO₂, and no other material's, passivant's or step's energy was checked. "], "members": [{"member": "a dangling bond on Ge, backed by three Ge, at H104, 0.7 Å into the Ge from interface 1, the upper (001) face of Ge under Al₂O₃", "note": "In HSE06 and r²SCAN the step between the relaxed ends differs from its name, as Ge87–Ge93 also breaks, Ge94–O131 also breaks and Ge93–O189 also forms. In HSE06 and r²SCAN H243 ends on Ge90 alone, and not midway in a bond. In HSE06 and r²SCAN an atom over 5 Å away moves by over 0.4 Å between the ends, so the energies may include a change in the stack itself. In HSE06 the path passes a well of at least 0.31 eV, so it is more than one step, and only one of its tops was climbed. In r²SCAN the path passes a well of at least 0.32 eV, so it is more than one step, and only one of its tops was climbed.", "HSE06": 1.24, "HISS": 1.62, "r²SCAN": 1.17, "RPBE": 0.79}, {"member": "a dangling bond on Ge, backed by three Ge, at H116, 0.6 Å into the Ge from interface 2, the lower (001) face of Ge under Al₂O₃", "HSE06": 2.04, "HISS": 2.37, "r²SCAN": 1.94, "RPBE": 1.58}, {"member": "a dangling bond on Ge, backed by two Ge and one O, at H102, 0.9 Å into the Ge from interface 1, the upper (001) face of Ge under Al₂O₃", "note": "In HSE06 and r²SCAN H243 ends on Ge88 alone, and not midway in a bond.", "HSE06": 2.09, "HISS": 2.32, "r²SCAN": 1.99, "RPBE": 1.77}, {"member": "a dangling bond on Ge, backed by two Ge and one O, at H114, 0.3 Å into the Ge from interface 2, the lower (001) face of Ge under Al₂O₃", "HSE06": 1.89, "HISS": 2.22, "r²SCAN": 1.81, "RPBE": 1.45}], "agreement": {"margin": 0.05, "all methods": {"on_each_member's_sign": {"agree": 4, "disagree": 0}, "on_each_pair's_order": {"agree": 5, "disagree": 0, "too_close_to_tell": 1}}, "HISS against HSE06": {"on_each_member's_sign": {"agree": 4, "disagree": 0}, "on_each_pair's_order": {"agree": 5, "disagree": 0, "too_close_to_tell": 1}, "mean_difference": 0.318, "mean_absolute_difference_as_percent_of_the_mean_size": 17.5, "mean_absolute_difference_in_changes_between_members_as_percent_of_their_mean_size": 16.7}, "r²SCAN against HSE06": {"on_each_member's_sign": {"agree": 4, "disagree": 0}, "on_each_pair's_order": {"agree": 5, "disagree": 0, "too_close_to_tell": 1}, "mean_difference": -0.0875, "mean_absolute_difference_as_percent_of_the_mean_size": 4.8, "mean_absolute_difference_in_changes_between_members_as_percent_of_their_mean_size": 4.1}, "RPBE against HSE06": {"on_each_member's_sign": {"agree": 4, "disagree": 0}, "on_each_pair's_order": {"agree": 5, "disagree": 0, "too_close_to_tell": 1}, "mean_difference": -0.417, "mean_absolute_difference_as_percent_of_the_mean_size": 23.0, "mean_absolute_difference_in_changes_between_members_as_percent_of_their_mean_size": 15.9}}}, {"quantity": "the reverse barrier, in eV", "methods_and_checks": ["Plane-wave PAW DFT, with waves that fade out about a cutoff of 510 eV and end at 561, the one k-point (¼, ¼, ¼) and 0.01 eV of Gaussian smearing. A learned potential proposed each route, and r²SCAN and HSE06 each relaxed its ends and its elastic band, unless a member's note says otherwise. The other hybrids are single points on HSE06's path, and the other functionals on r²SCAN's. Each member has its own lowest route, so the partner atoms can differ, as well as what the series changes. A route has a start and an end. Each is this route's own local minimum, with the reactants or the products side by side, and their lowest form can lie well under it. Against 10 measured activation energies of H₂'s reaction with dangling bonds and of the H's loss, with zero-point terms, HSE06 was 0.35 eV off on average (16% of their size). That missed our marks, but beat predicting no change between like cases. The others' mean misses were: HISS 0.36 eV (17%), r²SCAN 0.39 eV (18%). At the Si and Ge of a channel, its barriers counted from H₂ in the gas were on average 0.33 eV too low (21%), and its energies to free an H atom 0.48 eV too high (18%). Some of the measured barriers count from H₂ dissolved in the oxide, which could move that first error by 0.1 eV (6%) either way. Those are all in Si, SiGe, SiC or SiO₂, and no other material's, passivant's or step's energy was checked. "], "members": [{"member": "a dangling bond on Ge, backed by three Ge, at H104, 0.7 Å into the Ge from interface 1, the upper (001) face of Ge under Al₂O₃", "note": "In HSE06 and r²SCAN the step between the relaxed ends differs from its name, as Ge87–Ge93 also breaks, Ge94–O131 also breaks and Ge93–O189 also forms. In HSE06 and r²SCAN H243 ends on Ge90 alone, and not midway in a bond. In HSE06 and r²SCAN an atom over 5 Å away moves by over 0.4 Å between the ends, so the energies may include a change in the stack itself. In HSE06 the path passes a well of at least 0.31 eV, so it is more than one step, and only one of its tops was climbed. In r²SCAN the path passes a well of at least 0.32 eV, so it is more than one step, and only one of its tops was climbed.", "HSE06": 0.38, "HISS": 0.52, "r²SCAN": 0.33, "RPBE": 0.15}, {"member": "a dangling bond on Ge, backed by three Ge, at H116, 0.6 Å into the Ge from interface 2, the lower (001) face of Ge under Al₂O₃", "HSE06": 0.74, "HISS": 0.85, "r²SCAN": 0.71, "RPBE": 0.58}, {"member": "a dangling bond on Ge, backed by two Ge and one O, at H102, 0.9 Å into the Ge from interface 1, the upper (001) face of Ge under Al₂O₃", "note": "In HSE06 and r²SCAN H243 ends on Ge88 alone, and not midway in a bond.", "HSE06": 1.52, "HISS": 1.72, "r²SCAN": 1.43, "RPBE": 1.14}, {"member": "a dangling bond on Ge, backed by two Ge and one O, at H114, 0.3 Å into the Ge from interface 2, the lower (001) face of Ge under Al₂O₃", "HSE06": 0.42, "HISS": 0.48, "r²SCAN": 0.4, "RPBE": 0.36}], "agreement": {"margin": 0.05, "all methods": {"on_each_member's_sign": {"agree": 4, "disagree": 0}, "on_each_pair's_order": {"agree": 5, "disagree": 0, "too_close_to_tell": 1}}, "HISS against HSE06": {"on_each_member's_sign": {"agree": 4, "disagree": 0}, "on_each_pair's_order": {"agree": 5, "disagree": 0, "too_close_to_tell": 1}, "mean_difference": 0.128, "mean_absolute_difference_as_percent_of_the_mean_size": 16.7, "mean_absolute_difference_in_changes_between_members_as_percent_of_their_mean_size": 12.0}, "r²SCAN against HSE06": {"on_each_member's_sign": {"agree": 4, "disagree": 0}, "on_each_pair's_order": {"agree": 5, "disagree": 0, "too_close_to_tell": 1}, "mean_difference": -0.0475, "mean_absolute_difference_as_percent_of_the_mean_size": 6.2, "mean_absolute_difference_in_changes_between_members_as_percent_of_their_mean_size": 6.1}, "RPBE against HSE06": {"on_each_member's_sign": {"agree": 4, "disagree": 0}, "on_each_pair's_order": {"agree": 5, "disagree": 0, "too_close_to_tell": 1}, "mean_difference": -0.208, "mean_absolute_difference_as_percent_of_the_mean_size": 27.1, "mean_absolute_difference_in_changes_between_members_as_percent_of_their_mean_size": 27.5}}}, {"quantity": "the reaction energy, in eV", "methods_and_checks": ["Plane-wave PAW DFT, with waves that fade out about a cutoff of 510 eV and end at 561, the one k-point (¼, ¼, ¼) and 0.01 eV of Gaussian smearing. A learned potential proposed each route, and r²SCAN and HSE06 each relaxed its ends and its elastic band, unless a member's note says otherwise. The other hybrids are single points on HSE06's path, and the other functionals on r²SCAN's. Each member has its own lowest route, so the partner atoms can differ, as well as what the series changes. A route has a start and an end. Each is this route's own local minimum, with the reactants or the products side by side, and their lowest form can lie well under it. Against 10 measured activation energies of H₂'s reaction with dangling bonds and of the H's loss, with zero-point terms, HSE06 was 0.35 eV off on average (16% of their size). That missed our marks, but beat predicting no change between like cases. The others' mean misses were: HISS 0.36 eV (17%), r²SCAN 0.39 eV (18%). At the Si and Ge of a channel, its barriers counted from H₂ in the gas were on average 0.33 eV too low (21%), and its energies to free an H atom 0.48 eV too high (18%). Some of the measured barriers count from H₂ dissolved in the oxide, which could move that first error by 0.1 eV (6%) either way. Those are all in Si, SiGe, SiC or SiO₂, and no other material's, passivant's or step's energy was checked. "], "members": [{"member": "a dangling bond on Ge, backed by three Ge, at H104, 0.7 Å into the Ge from interface 1, the upper (001) face of Ge under Al₂O₃", "note": "In HSE06 and r²SCAN the step between the relaxed ends differs from its name, as Ge87–Ge93 also breaks, Ge94–O131 also breaks and Ge93–O189 also forms. In HSE06 and r²SCAN H243 ends on Ge90 alone, and not midway in a bond. In HSE06 and r²SCAN an atom over 5 Å away moves by over 0.4 Å between the ends, so the energies may include a change in the stack itself. In HSE06 the path passes a well of at least 0.31 eV, so it is more than one step, and only one of its tops was climbed. In r²SCAN the path passes a well of at least 0.32 eV, so it is more than one step, and only one of its tops was climbed.", "HSE06": 0.87, "HISS": 1.09, "r²SCAN": 0.85, "RPBE": 0.65}, {"member": "a dangling bond on Ge, backed by three Ge, at H116, 0.6 Å into the Ge from interface 2, the lower (001) face of Ge under Al₂O₃", "HSE06": 1.3, "HISS": 1.52, "r²SCAN": 1.23, "RPBE": 1.0}, {"member": "a dangling bond on Ge, backed by two Ge and one O, at H102, 0.9 Å into the Ge from interface 1, the upper (001) face of Ge under Al₂O₃", "note": "In HSE06 and r²SCAN H243 ends on Ge88 alone, and not midway in a bond.", "HSE06": 0.57, "HISS": 0.61, "r²SCAN": 0.56, "RPBE": 0.63}, {"member": "a dangling bond on Ge, backed by two Ge and one O, at H114, 0.3 Å into the Ge from interface 2, the lower (001) face of Ge under Al₂O₃", "HSE06": 1.48, "HISS": 1.75, "r²SCAN": 1.42, "RPBE": 1.09}], "agreement": {"margin": 0.05, "all methods": {"on_each_member's_sign": {"agree": 4, "disagree": 0}, "on_each_pair's_order": {"agree": 5, "disagree": 0, "too_close_to_tell": 1}}, "HISS against HSE06": {"on_each_member's_sign": {"agree": 4, "disagree": 0}, "on_each_pair's_order": {"agree": 6, "disagree": 0}, "mean_difference": 0.188, "mean_absolute_difference_as_percent_of_the_mean_size": 17.8, "mean_absolute_difference_in_changes_between_members_as_percent_of_their_mean_size": 21.8}, "r²SCAN against HSE06": {"on_each_member's_sign": {"agree": 4, "disagree": 0}, "on_each_pair's_order": {"agree": 6, "disagree": 0}, "mean_difference": -0.04, "mean_absolute_difference_as_percent_of_the_mean_size": 3.8, "mean_absolute_difference_in_changes_between_members_as_percent_of_their_mean_size": 7.0}, "RPBE against HSE06": {"on_each_member's_sign": {"agree": 4, "disagree": 0}, "on_each_pair's_order": {"agree": 5, "disagree": 0, "too_close_to_tell": 1}, "mean_difference": -0.212, "mean_absolute_difference_as_percent_of_the_mean_size": 23.0, "mean_absolute_difference_in_changes_between_members_as_percent_of_their_mean_size": 45.3}}}, {"quantity": "the top's height over the separated reactants, with the site neutral, any molecule in the gas and any carrier at the band edge of Ge, in eV", "methods_and_checks": ["Plane-wave PAW DFT, with waves that fade out about a cutoff of 510 eV and end at 561, the one k-point (¼, ¼, ¼) and 0.01 eV of Gaussian smearing. A learned potential proposed each route, and r²SCAN and HSE06 each relaxed its ends and its elastic band, unless a member's note says otherwise. The other hybrids are single points on HSE06's path, and the other functionals on r²SCAN's. Each member has its own lowest route, so the partner atoms can differ, as well as what the series changes. A route has a start and an end. Each is this route's own local minimum, with the reactants or the products side by side, and their lowest form can lie well under it. Against 10 measured activation energies of H₂'s reaction with dangling bonds and of the H's loss, with zero-point terms, HSE06 was 0.35 eV off on average (16% of their size). That missed our marks, but beat predicting no change between like cases. The others' mean misses were: HISS 0.36 eV (17%), r²SCAN 0.39 eV (18%). At the Si and Ge of a channel, its barriers counted from H₂ in the gas were on average 0.33 eV too low (21%), and its energies to free an H atom 0.48 eV too high (18%). Some of the measured barriers count from H₂ dissolved in the oxide, which could move that first error by 0.1 eV (6%) either way. Those are all in Si, SiGe, SiC or SiO₂, and no other material's, passivant's or step's energy was checked. "], "members": [{"member": "a dangling bond on Ge, backed by three Ge, at H104, 0.7 Å into the Ge from interface 1, the upper (001) face of Ge under Al₂O₃", "note": "In HSE06 and r²SCAN the step between the relaxed ends differs from its name, as Ge87–Ge93 also breaks, Ge94–O131 also breaks and Ge93–O189 also forms. In HSE06 and r²SCAN H243 ends on Ge90 alone, and not midway in a bond. In HSE06 and r²SCAN an atom over 5 Å away moves by over 0.4 Å between the ends, so the energies may include a change in the stack itself. In HSE06 the path passes a well of at least 0.31 eV, so it is more than one step, and only one of its tops was climbed. In r²SCAN the path passes a well of at least 0.32 eV, so it is more than one step, and only one of its tops was climbed.", "HSE06": 1.24, "HISS": 1.62, "r²SCAN": 1.17, "RPBE": 0.79}, {"member": "a dangling bond on Ge, backed by three Ge, at H116, 0.6 Å into the Ge from interface 2, the lower (001) face of Ge under Al₂O₃", "HSE06": 2.04, "HISS": 2.37, "r²SCAN": 1.94, "RPBE": 1.58}, {"member": "a dangling bond on Ge, backed by two Ge and one O, at H102, 0.9 Å into the Ge from interface 1, the upper (001) face of Ge under Al₂O₃", "note": "In HSE06 and r²SCAN H243 ends on Ge88 alone, and not midway in a bond.", "HSE06": 2.09, "HISS": 2.32, "r²SCAN": 1.99, "RPBE": 1.77}, {"member": "a dangling bond on Ge, backed by two Ge and one O, at H114, 0.3 Å into the Ge from interface 2, the lower (001) face of Ge under Al₂O₃", "HSE06": 1.89, "HISS": 2.22, "r²SCAN": 1.81, "RPBE": 1.45}], "agreement": {"margin": 0.05, "all methods": {"on_each_member's_sign": {"agree": 4, "disagree": 0}, "on_each_pair's_order": {"agree": 5, "disagree": 0, "too_close_to_tell": 1}}, "HISS against HSE06": {"on_each_member's_sign": {"agree": 4, "disagree": 0}, "on_each_pair's_order": {"agree": 5, "disagree": 0, "too_close_to_tell": 1}, "mean_difference": 0.318, "mean_absolute_difference_as_percent_of_the_mean_size": 17.5, "mean_absolute_difference_in_changes_between_members_as_percent_of_their_mean_size": 16.7}, "r²SCAN against HSE06": {"on_each_member's_sign": {"agree": 4, "disagree": 0}, "on_each_pair's_order": {"agree": 5, "disagree": 0, "too_close_to_tell": 1}, "mean_difference": -0.0875, "mean_absolute_difference_as_percent_of_the_mean_size": 4.8, "mean_absolute_difference_in_changes_between_members_as_percent_of_their_mean_size": 4.1}, "RPBE against HSE06": {"on_each_member's_sign": {"agree": 4, "disagree": 0}, "on_each_pair's_order": {"agree": 5, "disagree": 0, "too_close_to_tell": 1}, "mean_difference": -0.417, "mean_absolute_difference_as_percent_of_the_mean_size": 23.0, "mean_absolute_difference_in_changes_between_members_as_percent_of_their_mean_size": 15.9}}}]}